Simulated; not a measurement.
{"series": "On surfaces of Al₂O₃ that end in a halide, Ga(NMe₂)₃ hands one NMe₂ to a metal atom, and leaves with one of the surface's halogen atoms", "what_changes": "the face or the site", "about": "These values are gathered from the members' own records, and the series may have further members that aren't given here. A pair of members is compared in the methods that have both. The methods disagree on it if two put it in opposite orders, each by more than any stated margin, and it's otherwise too close to tell if one is within that margin. Signs are counted likewise. A percentage is null where the mean size is within the margin. Agreement between methods doesn't show that they're right.", "quantities": [{"quantity": "the adsorption energy, in eV", "methods_and_checks": ["A model of a step in thermal atomic layer etching. Materials and reagents are varied systematically, so this pair needn't be a known or workable etch. A star marks what is bound to the surface. Each gas is the one written molecule, though some would condense or form dimers, as those of Al and Ga do strongly. Plane-wave PAW DFT on slabs in the DFT code, with no zero-point terms. A learned potential proposed the structures, r²SCAN+rVV10 converged them, and any other method is a single point on those. This sort missed our check against the temperatures at which chlorosilanes begin to exchange Cl for F on fluoride powders, which tests only an order. Over 14 cases, the path's highest point over the free reagent in r²SCAN+rVV10 put 16 of 22 like pairs (73%) in the measured order, where the mark was 75% and chance gives 50%. No other reagent or sort of surface was tested. Si(CH₃)₄, which doesn't react, lay above SiCl₄ on 5 of the 5 fluorides that have both values, where the mark was 5 of 6. No single step's measured barrier was found. RPBE has no dispersion term, so can put a state that dispersion binds, as it does a large adsorbed molecule, far too high. The methods' agreement is therefore also counted without it. A search with twice the effort and another seed led DFT to a highest saddle or a product over 0.1 eV lower in 8 of 28 repeated cases (by up to 1.19 eV), and to another sort of outcome in 3. On bare oxides alone, it found a lower one in 4 of 7. "], "members": [{"member": "amorphous Al₂O₃ with 7.2 F per nm²", "note": "No reliable value was found."}, {"member": "fluorinated α-Al₂O₃(0001), with 10.2 F per nm²", "note": "F* + Ga(NMe₂)₃ → NMe₂* + GaF(NMe₂)₂. NMe₂ is dimethylamide. The gas is bound as an adduct, by its Ga to the surface's F. It's on the prepared surface, which can rebuild to a lower form. Its own record lists a doubt.", "r²SCAN+rVV10": -2.39, "HSE06-D3(BJ)": -2.3, "rev-vdW-DF2": -1.91, "RPBE": -0.13, "ωB97M-V": -2.43}, {"member": "fluorinated α-Al₂O₃(0001), with 15.3 F per nm²", "note": "F* + Ga(NMe₂)₃ → NMe₂* + GaF(NMe₂)₂. NMe₂ is dimethylamide. Its own record lists a doubt.", "r²SCAN+rVV10": -0.65, "HSE06-D3(BJ)": -0.79, "rev-vdW-DF2": -0.54, "RPBE": 0.5, "ωB97M-V": -0.72}], "agreement": {"margin": 0.03, "all methods but RPBE": {"on_each_member's_sign": {"agree": 2, "disagree": 0}, "on_each_pair's_order": {"agree": 1, "disagree": 0}}, "all methods": {"on_each_member's_sign": {"agree": 1, "disagree": 1}, "on_each_pair's_order": {"agree": 1, "disagree": 0}}, "HSE06-D3(BJ) against r²SCAN+rVV10": {"on_each_member's_sign": {"agree": 2, "disagree": 0}, "on_each_pair's_order": {"agree": 1, "disagree": 0}, "mean_difference": -0.025, "mean_absolute_difference_as_percent_of_the_mean_size": 7.6, "mean_absolute_difference_in_changes_between_members_as_percent_of_their_mean_size": 13.2}, "rev-vdW-DF2 against r²SCAN+rVV10": {"on_each_member's_sign": {"agree": 2, "disagree": 0}, "on_each_pair's_order": {"agree": 1, "disagree": 0}, "mean_difference": 0.295, "mean_absolute_difference_as_percent_of_the_mean_size": 19.4, "mean_absolute_difference_in_changes_between_members_as_percent_of_their_mean_size": 21.3}, "ωB97M-V against r²SCAN+rVV10": {"on_each_member's_sign": {"agree": 2, "disagree": 0}, "on_each_pair's_order": {"agree": 1, "disagree": 0}, "mean_difference": -0.055, "mean_absolute_difference_as_percent_of_the_mean_size": 3.6, "mean_absolute_difference_in_changes_between_members_as_percent_of_their_mean_size": 1.7}, "RPBE against r²SCAN+rVV10": {"on_each_member's_sign": {"agree": 1, "disagree": 1}, "on_each_pair's_order": {"agree": 1, "disagree": 0}, "mean_difference": 1.71, "mean_absolute_difference_as_percent_of_the_mean_size": 112.2, "mean_absolute_difference_in_changes_between_members_as_percent_of_their_mean_size": 63.8}}}, {"quantity": "the reaction energy, in eV", "methods_and_checks": ["A model of a step in thermal atomic layer etching. Materials and reagents are varied systematically, so this pair needn't be a known or workable etch. A star marks what is bound to the surface. Each gas is the one written molecule, though some would condense or form dimers, as those of Al and Ga do strongly. Plane-wave PAW DFT on slabs in the DFT code, with no zero-point terms. A learned potential proposed the structures, r²SCAN+rVV10 converged them, and any other method is a single point on those. This sort missed our check against the temperatures at which chlorosilanes begin to exchange Cl for F on fluoride powders, which tests only an order. Over 14 cases, the path's highest point over the free reagent in r²SCAN+rVV10 put 16 of 22 like pairs (73%) in the measured order, where the mark was 75% and chance gives 50%. No other reagent or sort of surface was tested. Si(CH₃)₄, which doesn't react, lay above SiCl₄ on 5 of the 5 fluorides that have both values, where the mark was 5 of 6. No single step's measured barrier was found. RPBE has no dispersion term, so can put a state that dispersion binds, as it does a large adsorbed molecule, far too high. The methods' agreement is therefore also counted without it. A search with twice the effort and another seed led DFT to a highest saddle or a product over 0.1 eV lower in 8 of 28 repeated cases (by up to 1.19 eV), and to another sort of outcome in 3. On bare oxides alone, it found a lower one in 4 of 7. "], "members": [{"member": "amorphous Al₂O₃ with 7.2 F per nm²", "note": "F* + Ga(NMe₂)₃ → NMe₂* + GaF(NMe₂)₂. NMe₂ is dimethylamide. It's on the prepared surface, which can rebuild to a lower form. The surface after is in the lowest form that was found with the ligand on that atom, and not the path's own. In that form the metal atom has moved by 3.0 Å, and the value includes that. Its own record lists a doubt.", "r²SCAN+rVV10": -0.15, "rev-vdW-DF2": -0.35, "RPBE": -0.32, "HSE06-D3(BJ)": -0.19, "ωB97M-V": -0.32}, {"member": "fluorinated α-Al₂O₃(0001), with 10.2 F per nm²", "note": "F* + Ga(NMe₂)₃ → NMe₂* + GaF(NMe₂)₂. NMe₂ is dimethylamide. It's on the prepared surface, which can rebuild to a lower form. Its own record lists a doubt.", "r²SCAN+rVV10": 0.08, "HSE06-D3(BJ)": -0.01, "rev-vdW-DF2": 0.06, "RPBE": 0.17, "ωB97M-V": 0.03}, {"member": "fluorinated α-Al₂O₃(0001), with 15.3 F per nm²", "note": "F* + Ga(NMe₂)₃ → NMe₂* + GaF(NMe₂)₂. NMe₂ is dimethylamide. The surface after is in the lowest form that was found with the ligand on that atom, and not the path's own. Its own record lists a doubt.", "r²SCAN+rVV10": 1.27, "rev-vdW-DF2": 1.28, "RPBE": 1.87, "HSE06-D3(BJ)": 1.14, "ωB97M-V": 1.17}], "agreement": {"margin": 0.03, "all methods but RPBE": {"on_each_member's_sign": {"agree": 2, "disagree": 0, "too_close_to_tell": 1}, "on_each_pair's_order": {"agree": 3, "disagree": 0}}, "all methods": {"on_each_member's_sign": {"agree": 2, "disagree": 0, "too_close_to_tell": 1}, "on_each_pair's_order": {"agree": 3, "disagree": 0}}, "rev-vdW-DF2 against r²SCAN+rVV10": {"on_each_member's_sign": {"agree": 3, "disagree": 0}, "on_each_pair's_order": {"agree": 3, "disagree": 0}, "mean_difference": -0.07, "mean_absolute_difference_as_percent_of_the_mean_size": 15.3, "mean_absolute_difference_in_changes_between_members_as_percent_of_their_mean_size": 14.8}, "HSE06-D3(BJ) against r²SCAN+rVV10": {"on_each_member's_sign": {"agree": 2, "disagree": 0, "too_close_to_tell": 1}, "on_each_pair's_order": {"agree": 3, "disagree": 0}, "mean_difference": -0.0867, "mean_absolute_difference_as_percent_of_the_mean_size": 17.3, "mean_absolute_difference_in_changes_between_members_as_percent_of_their_mean_size": 6.3}, "ωB97M-V against r²SCAN+rVV10": {"on_each_member's_sign": {"agree": 2, "disagree": 0, "too_close_to_tell": 1}, "on_each_pair's_order": {"agree": 3, "disagree": 0}, "mean_difference": -0.107, "mean_absolute_difference_as_percent_of_the_mean_size": 21.3, "mean_absolute_difference_in_changes_between_members_as_percent_of_their_mean_size": 8.5}, "RPBE against r²SCAN+rVV10": {"on_each_member's_sign": {"agree": 3, "disagree": 0}, "on_each_pair's_order": {"agree": 3, "disagree": 0}, "mean_difference": 0.173, "mean_absolute_difference_as_percent_of_the_mean_size": 57.3, "mean_absolute_difference_in_changes_between_members_as_percent_of_their_mean_size": 54.2}}}]}